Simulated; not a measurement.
{"formula": "Co5Ga4Al", "space_group": "P4/mmm", "property": "phonon-limited electrical resistivity", "method": {"name": "An attempt at harmonic phonons and their coupling to each spin's electrons by linear response in PBEsol, without spin–orbit coupling", "program": "dft", "known_error": "It leaves out magnons and disorder of the spins, and in our tests it gave 0.24 to 0.79 times the measured resistivities of seven magnets that are ordered at 300 K, and Fe's current a polarisation of 21%, against 77% measured in a film (arXiv:2412.20531)."}, "notes": ["It's in PBEsol since we don't run r²SCAN's linear response on magnets.", "The remaining notes are on the crystal's structure and ground state.", "r²SCAN can give a metal moments that are too large, or that the real one lacks, and can choose the wrong order."], "structure": {"cell": {"a": 2.877, "c": 13.994}, "sites": [["Co", "1a", 0, 0, 0], ["Co", "2g", 0, 0, 0.2005], ["Co", "2g", 0, 0, 0.4001], ["Ga", "2h", 0.5, 0.5, 0.1003], ["Ga", "2h", 0.5, 0.5, 0.3012], ["Al", "1d", 0.5, 0.5, 0.5]], "relaxed_in": "r²SCAN", "starting_structure": "a calculated one from the Alexandria database"}, "values": {"resistivity_300K_microohm_cm": null}, "ground_state": {"method": "r²SCAN", "program": "dft", "energy_above_hull_meV_per_atom": 0, "magnetic_order": "antiferromagnetic"}, "notes_on_the_results": {"notes": ["No value is given. PBEsol loses its moments, so the response would be of another state than the ground state's. Either state may be the real one."]}, "run_times": {"this_property": ["PBEsol single point, 2 runs (20 atoms): 10 s (64 k-points, spin-polarised) and 21 s (392 k-points) on 4 vCPUs (Intel Xeon).", "PBEsol single point (20 atoms, 392 k-points, spin-polarised): 22 s on 16 vCPUs (Intel Xeon).", "PBEsol relaxation (20 atoms, 162 k-points, spin-polarised, 7 steps): 14 s on 16 vCPUs (AMD EPYC).", "Together these used 12 vCPU-minutes."]}}